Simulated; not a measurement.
{"series": "Core levels after adsorption of Hhfac on fluorinated crystalline oxides", "what_changes": "the oxide", "about": "These values are gathered from the members' own records, and the series may have further members that aren't given here. A pair of members is compared in the methods that have both. The methods disagree on it if two put it in opposite orders, each by more than any stated margin, and it's otherwise too close to tell if one is within that margin. Signs are counted likewise. A percentage is null where the mean size is within the margin. Agreement between methods doesn't show that they're right.", "quantities": [{"quantity": "O 1s binding energy from the clean face's vacuum level, in eV", "methods_and_checks": ["Plane-wave PAW DFT in VASP 6.6.1, as the difference of total energies with and without a core hole, corrected on a surface for the hole's periodic images. Each functional takes the same structure, which r²SCAN+rVV10 in our DFT code relaxed, mostly from a learned potential's proposal. Each element's binding energies are tied to one measured line, so the functionals' agreement on their size shows little, and it's their changes between members that test them. The runs have a frozen core, and on our test molecules r²SCAN's 2p shifts of Al, Si, P and S were on average 6 to 7% larger than all-electron PySCF's, by up to 0.6 eV, and some metals' were off by as large a share or more. A small shift whose initial- and final-state parts nearly cancel can be off by a larger one. A member with unlike atoms of an element gives the sort that its note names. Unless the quantity names an element, that atom can be of another element from one member to the next, as the one that binds comes first. Outside metals each face has its own zero, its vacuum level, so a change of binding energy between faces includes that of their potentials, and spectra wouldn't show it as it stands. Members can differ in their site and coverage, and their own records have the known errors."], "members": [{"member": "fluorinated wurtzite ZnO(10-10), with 11.9 F per nm²", "note": "1s of O in Hhfac, bonded to C, and to Zn of the surface; its own record has a doubt; its sort is unchecked against measurements. Its energy was slow to settle, probably as electrons drifted into a level that the hole pulls down, so every functional's value may include some or all of that transfer.", "HSE06": 539.52, "PBEsol": 539.3}, {"member": "fluorinated monoclinic HfO₂(-111), with 18.3 F per nm²", "note": "1s of O in Hhfac, bonded to C, and to Hf of the surface; its sort is unchecked against measurements", "r²SCAN": 539.1, "HSE06": 539.11, "PBEsol": 539.03}]}, {"quantity": "shift from free Hhfac's O bonded to C, in eV", "methods_and_checks": ["Plane-wave PAW DFT in VASP 6.6.1, as the difference of total energies with and without a core hole, corrected on a surface for the hole's periodic images. Each functional takes the same structure, which r²SCAN+rVV10 in our DFT code relaxed, mostly from a learned potential's proposal. Each element's binding energies are tied to one measured line, so the functionals' agreement on their size shows little, and it's their changes between members that test them. The runs have a frozen core, and on our test molecules r²SCAN's 2p shifts of Al, Si, P and S were on average 6 to 7% larger than all-electron PySCF's, by up to 0.6 eV, and some metals' were off by as large a share or more. A small shift whose initial- and final-state parts nearly cancel can be off by a larger one. A member with unlike atoms of an element gives the sort that its note names. Unless the quantity names an element, that atom can be of another element from one member to the next, as the one that binds comes first. Outside metals each face has its own zero, its vacuum level, so a change of binding energy between faces includes that of their potentials, and spectra wouldn't show it as it stands. Members can differ in their site and coverage, and their own records have the known errors."], "members": [{"member": "fluorinated wurtzite ZnO(10-10), with 11.9 F per nm²", "note": "1s of O in Hhfac, bonded to C, and to Zn of the surface; counted from free Hhfac's O bonded to C; its own record has a doubt; its sort is unchecked against measurements. Its energy was slow to settle, probably as electrons drifted into a level that the hole pulls down, so every functional's value may include some or all of that transfer.", "HSE06": 0.61, "PBEsol": 0.36}, {"member": "fluorinated monoclinic HfO₂(-111), with 18.3 F per nm²", "note": "1s of O in Hhfac, bonded to C, and to Hf of the surface; counted from free Hhfac's O bonded to C; its sort is unchecked against measurements", "r²SCAN": 0.19, "HSE06": 0.2}]}, {"quantity": "F 1s binding energy from the clean face's vacuum level, in eV", "methods_and_checks": ["Plane-wave PAW DFT in VASP 6.6.1, as the difference of total energies with and without a core hole, corrected on a surface for the hole's periodic images. Each functional takes the same structure, which r²SCAN+rVV10 in our DFT code relaxed, mostly from a learned potential's proposal. Each element's binding energies are tied to one measured line, so the functionals' agreement on their size shows little, and it's their changes between members that test them. The runs have a frozen core, and on our test molecules r²SCAN's 2p shifts of Al, Si, P and S were on average 6 to 7% larger than all-electron PySCF's, by up to 0.6 eV, and some metals' were off by as large a share or more. A small shift whose initial- and final-state parts nearly cancel can be off by a larger one. A member with unlike atoms of an element gives the sort that its note names. Unless the quantity names an element, that atom can be of another element from one member to the next, as the one that binds comes first. Outside metals each face has its own zero, its vacuum level, so a change of binding energy between faces includes that of their potentials, and spectra wouldn't show it as it stands. Members can differ in their site and coverage, and their own records have the known errors."], "members": [{"member": "fluorinated wurtzite ZnO(10-10), with 11.9 F per nm²", "note": "1s of F in Hhfac, bonded to C; its sort is unchecked against measurements", "r²SCAN": 694.57, "HSE06": 694.75, "PBEsol": 694.38}, {"member": "fluorinated monoclinic HfO₂(-111), with 18.3 F per nm²", "note": "1s of F in Hhfac, bonded to C; its sort is unchecked against measurements", "r²SCAN": 694.38, "HSE06": 694.44, "PBEsol": 694.29}], "agreement": {"margin": 0.1, "all methods": {"on_each_member's_sign": {"agree": 2, "disagree": 0}, "on_each_pair's_order": {"agree": 0, "disagree": 0, "too_close_to_tell": 1}}, "HSE06 against r²SCAN": {"on_each_member's_sign": {"agree": 2, "disagree": 0}, "on_each_pair's_order": {"agree": 1, "disagree": 0}, "mean_difference": 0.12, "mean_absolute_difference_as_percent_of_the_mean_size": 0.0, "mean_absolute_difference_in_changes_between_members_as_percent_of_their_mean_size": 63.2}, "PBEsol against r²SCAN": {"on_each_member's_sign": {"agree": 2, "disagree": 0}, "on_each_pair's_order": {"agree": 0, "disagree": 0, "too_close_to_tell": 1}, "mean_difference": -0.14, "mean_absolute_difference_as_percent_of_the_mean_size": 0.0, "mean_absolute_difference_in_changes_between_members_as_percent_of_their_mean_size": 52.6}}}, {"quantity": "shift from free Hhfac's F bonded to C, in eV", "methods_and_checks": ["Plane-wave PAW DFT in VASP 6.6.1, as the difference of total energies with and without a core hole, corrected on a surface for the hole's periodic images. Each functional takes the same structure, which r²SCAN+rVV10 in our DFT code relaxed, mostly from a learned potential's proposal. Each element's binding energies are tied to one measured line, so the functionals' agreement on their size shows little, and it's their changes between members that test them. The runs have a frozen core, and on our test molecules r²SCAN's 2p shifts of Al, Si, P and S were on average 6 to 7% larger than all-electron PySCF's, by up to 0.6 eV, and some metals' were off by as large a share or more. A small shift whose initial- and final-state parts nearly cancel can be off by a larger one. A member with unlike atoms of an element gives the sort that its note names. Unless the quantity names an element, that atom can be of another element from one member to the next, as the one that binds comes first. Outside metals each face has its own zero, its vacuum level, so a change of binding energy between faces includes that of their potentials, and spectra wouldn't show it as it stands. Members can differ in their site and coverage, and their own records have the known errors."], "members": [{"member": "fluorinated wurtzite ZnO(10-10), with 11.9 F per nm²", "note": "1s of F in Hhfac, bonded to C; counted from free Hhfac's F bonded to C (the mean of 6 such atoms, at 694.49 eV in r²SCAN, which lie from 694.41 to 694.63); its sort is unchecked against measurements", "r²SCAN": 0.08, "HSE06": 0.21, "PBEsol": -0.06}, {"member": "fluorinated monoclinic HfO₂(-111), with 18.3 F per nm²", "note": "1s of F in Hhfac, bonded to C; counted from free Hhfac's F bonded to C (the mean of 6 such atoms, at 694.49 eV in r²SCAN, which lie from 694.41 to 694.63); its sort is unchecked against measurements", "r²SCAN": -0.1}]}, {"quantity": "C 1s binding energy from the clean face's vacuum level, in eV", "methods_and_checks": ["Plane-wave PAW DFT in VASP 6.6.1, as the difference of total energies with and without a core hole, corrected on a surface for the hole's periodic images. Each functional takes the same structure, which r²SCAN+rVV10 in our DFT code relaxed, mostly from a learned potential's proposal. Each element's binding energies are tied to one measured line, so the functionals' agreement on their size shows little, and it's their changes between members that test them. The runs have a frozen core, and on our test molecules r²SCAN's 2p shifts of Al, Si, P and S were on average 6 to 7% larger than all-electron PySCF's, by up to 0.6 eV, and some metals' were off by as large a share or more. A small shift whose initial- and final-state parts nearly cancel can be off by a larger one. A member with unlike atoms of an element gives the sort that its note names. Unless the quantity names an element, that atom can be of another element from one member to the next, as the one that binds comes first. Outside metals each face has its own zero, its vacuum level, so a change of binding energy between faces includes that of their potentials, and spectra wouldn't show it as it stands. Members can differ in their site and coverage, and their own records have the known errors."], "members": [{"member": "fluorinated wurtzite ZnO(10-10), with 11.9 F per nm²", "note": "1s of C in Hhfac, bonded to 3 F and C; its sort is unchecked against measurements", "r²SCAN": 298.99, "HSE06": 299.4, "PBEsol": 298.61}, {"member": "fluorinated monoclinic HfO₂(-111), with 18.3 F per nm²", "note": "1s of C in Hhfac, bonded to O and 2 C; its sort is unchecked against measurements", "r²SCAN": 294.42, "HSE06": 294.64, "PBEsol": 294.27}]}, {"quantity": "shift from free Hhfac's C bonded to 3 F and C, in eV", "methods_and_checks": ["Plane-wave PAW DFT in VASP 6.6.1, as the difference of total energies with and without a core hole, corrected on a surface for the hole's periodic images. Each functional takes the same structure, which r²SCAN+rVV10 in our DFT code relaxed, mostly from a learned potential's proposal. Each element's binding energies are tied to one measured line, so the functionals' agreement on their size shows little, and it's their changes between members that test them. The runs have a frozen core, and on our test molecules r²SCAN's 2p shifts of Al, Si, P and S were on average 6 to 7% larger than all-electron PySCF's, by up to 0.6 eV, and some metals' were off by as large a share or more. A small shift whose initial- and final-state parts nearly cancel can be off by a larger one. A member with unlike atoms of an element gives the sort that its note names. Unless the quantity names an element, that atom can be of another element from one member to the next, as the one that binds comes first. Outside metals each face has its own zero, its vacuum level, so a change of binding energy between faces includes that of their potentials, and spectra wouldn't show it as it stands. Members can differ in their site and coverage, and their own records have the known errors."], "members": [{"member": "fluorinated wurtzite ZnO(10-10), with 11.9 F per nm²", "note": "1s of C in Hhfac, bonded to 3 F and C; counted from free Hhfac's C bonded to 3 F and C (the one at 298.76 eV in r²SCAN, 1.32, 1.34, 1.35 and 1.54 Å from its heavy neighbours); its sort is unchecked against measurements. Of its like atoms that share a line, only the one with the hole gives the shift. They differ in the gas, so a step to another member can include a change of atom.", "r²SCAN": 0.23, "HSE06": 0.35, "PBEsol": 0.06}, {"member": "fluorinated monoclinic HfO₂(-111), with 18.3 F per nm²", "note": "1s of C in Hhfac, bonded to 3 F and C; counted from free Hhfac's C bonded to 3 F and C (the one at 298.76 eV in r²SCAN, 1.32, 1.34, 1.35 and 1.54 Å from its heavy neighbours); its sort is unchecked against measurements. Of its like atoms that share a line, only the one with the hole gives the shift. They differ in the gas, so a step to another member can include a change of atom.", "r²SCAN": -0.08, "HSE06": -0.07}]}, {"quantity": "shift from free Hhfac's O bonded to H and C, in eV", "methods_and_checks": ["Plane-wave PAW DFT in VASP 6.6.1, as the difference of total energies with and without a core hole, corrected on a surface for the hole's periodic images. Each functional takes the same structure, which r²SCAN+rVV10 in our DFT code relaxed, mostly from a learned potential's proposal. Each element's binding energies are tied to one measured line, so the functionals' agreement on their size shows little, and it's their changes between members that test them. The runs have a frozen core, and on our test molecules r²SCAN's 2p shifts of Al, Si, P and S were on average 6 to 7% larger than all-electron PySCF's, by up to 0.6 eV, and some metals' were off by as large a share or more. A small shift whose initial- and final-state parts nearly cancel can be off by a larger one. A member with unlike atoms of an element gives the sort that its note names. Unless the quantity names an element, that atom can be of another element from one member to the next, as the one that binds comes first. Outside metals each face has its own zero, its vacuum level, so a change of binding energy between faces includes that of their potentials, and spectra wouldn't show it as it stands. Members can differ in their site and coverage, and their own records have the known errors."], "members": [{"member": "fluorinated wurtzite ZnO(10-10), with 11.9 F per nm²", "note": "1s of O in Hhfac, bonded to H and C; counted from free Hhfac's O bonded to H and C; its own record has a doubt; its sort is unchecked against measurements. Its energy was slow to settle, probably as electrons drifted into a level that the hole pulls down, so every functional's value may include some or all of that transfer.", "HSE06": 0.64, "PBEsol": 0.26}, {"member": "fluorinated monoclinic HfO₂(-111), with 18.3 F per nm²", "note": "1s of O in Hhfac, bonded to H and C; counted from free Hhfac's O bonded to H and C; its sort is unchecked against measurements", "r²SCAN": 0.15, "HSE06": 0.17, "PBEsol": 0.07}]}, {"quantity": "shift from free Hhfac's C bonded to O and 2 C, in eV", "methods_and_checks": ["Plane-wave PAW DFT in VASP 6.6.1, as the difference of total energies with and without a core hole, corrected on a surface for the hole's periodic images. Each functional takes the same structure, which r²SCAN+rVV10 in our DFT code relaxed, mostly from a learned potential's proposal. Each element's binding energies are tied to one measured line, so the functionals' agreement on their size shows little, and it's their changes between members that test them. The runs have a frozen core, and on our test molecules r²SCAN's 2p shifts of Al, Si, P and S were on average 6 to 7% larger than all-electron PySCF's, by up to 0.6 eV, and some metals' were off by as large a share or more. A small shift whose initial- and final-state parts nearly cancel can be off by a larger one. A member with unlike atoms of an element gives the sort that its note names. Unless the quantity names an element, that atom can be of another element from one member to the next, as the one that binds comes first. Outside metals each face has its own zero, its vacuum level, so a change of binding energy between faces includes that of their potentials, and spectra wouldn't show it as it stands. Members can differ in their site and coverage, and their own records have the known errors."], "members": [{"member": "fluorinated wurtzite ZnO(10-10), with 11.9 F per nm²", "note": "1s of C in Hhfac, bonded to O and 2 C; counted from free Hhfac's C bonded to O and 2 C (the one at 294.47 eV in r²SCAN, 1.23, 1.43 and 1.54 Å from its heavy neighbours); its own record has a doubt; its sort is unchecked against measurements. Its energy was slow to settle, probably as electrons drifted into a level that the hole pulls down, so every functional's value may include some or all of that transfer. Its values, but for PBEsol's, are from a second start, which stops sooner, with less transfer of electrons, and where a transfer is real the first may be the better. Of its like atoms that share a line, only the one with the hole gives the shift. They differ in the gas, so a step to another member can include a change of atom.", "HSE06": 0.1, "PBEsol": -0.27}, {"member": "fluorinated monoclinic HfO₂(-111), with 18.3 F per nm²", "note": "1s of C in Hhfac, bonded to O and 2 C; counted from free Hhfac's C bonded to O and 2 C (the one at 294.33 eV in r²SCAN, 1.31, 1.36 and 1.52 Å from its heavy neighbours); its sort is unchecked against measurements. Of its like atoms that share a line, only the one with the hole gives the shift. They differ in the gas, so a step to another member can include a change of atom.", "PBEsol": 0.0}]}, {"quantity": "shift from free Hhfac's C bonded to H and 2 C, in eV", "methods_and_checks": ["Plane-wave PAW DFT in VASP 6.6.1, as the difference of total energies with and without a core hole, corrected on a surface for the hole's periodic images. Each functional takes the same structure, which r²SCAN+rVV10 in our DFT code relaxed, mostly from a learned potential's proposal. Each element's binding energies are tied to one measured line, so the functionals' agreement on their size shows little, and it's their changes between members that test them. The runs have a frozen core, and on our test molecules r²SCAN's 2p shifts of Al, Si, P and S were on average 6 to 7% larger than all-electron PySCF's, by up to 0.6 eV, and some metals' were off by as large a share or more. A small shift whose initial- and final-state parts nearly cancel can be off by a larger one. A member with unlike atoms of an element gives the sort that its note names. Unless the quantity names an element, that atom can be of another element from one member to the next, as the one that binds comes first. Outside metals each face has its own zero, its vacuum level, so a change of binding energy between faces includes that of their potentials, and spectra wouldn't show it as it stands. Members can differ in their site and coverage, and their own records have the known errors."], "members": [{"member": "fluorinated wurtzite ZnO(10-10), with 11.9 F per nm²", "note": "1s of C in Hhfac, bonded to H and 2 C; counted from free Hhfac's C bonded to H and 2 C; its own record has a doubt; its sort is unchecked against measurements. Its energy was slow to settle, probably as electrons drifted into a level that the hole pulls down, so every functional's value may include some or all of that transfer.", "HSE06": 0.31, "PBEsol": 0.0}, {"member": "fluorinated monoclinic HfO₂(-111), with 18.3 F per nm²", "note": "1s of C in Hhfac, bonded to H and 2 C; counted from free Hhfac's C bonded to H and 2 C; its sort is unchecked against measurements", "r²SCAN": -0.02, "HSE06": 0.0}]}, {"quantity": "shift from the substrate's own line, of a surface atom that the species has changed, in eV", "methods_and_checks": ["Plane-wave PAW DFT in VASP 6.6.1, as the difference of total energies with and without a core hole, corrected on a surface for the hole's periodic images. Each functional takes the same structure, which r²SCAN+rVV10 in our DFT code relaxed, mostly from a learned potential's proposal. Each element's binding energies are tied to one measured line, so the functionals' agreement on their size shows little, and it's their changes between members that test them. The runs have a frozen core, and on our test molecules r²SCAN's 2p shifts of Al, Si, P and S were on average 6 to 7% larger than all-electron PySCF's, by up to 0.6 eV, and some metals' were off by as large a share or more. A small shift whose initial- and final-state parts nearly cancel can be off by a larger one. A member with unlike atoms of an element gives the sort that its note names. Unless the quantity names an element, that atom can be of another element from one member to the next, as the one that binds comes first. Outside metals each face has its own zero, its vacuum level, so a change of binding energy between faces includes that of their potentials, and spectra wouldn't show it as it stands. Members can differ in their site and coverage, and their own records have the known errors."], "members": [{"member": "fluorinated wurtzite ZnO(10-10), with 11.9 F per nm²", "note": "2p3/2 of surface Zn bonded to O and 2 F, and to O of the species; its sort is unchecked against measurements", "r²SCAN": 0.68, "HSE06": 0.71, "PBEsol": 0.66}, {"member": "fluorinated monoclinic HfO₂(-111), with 18.3 F per nm²", "note": "4f7/2 of surface Hf bonded to 3 O and 4 F, and to O of the species; its sort is unchecked against measurements", "r²SCAN": 1.1, "HSE06": 1.16, "PBEsol": 1.04}], "agreement": {"margin": 0.1, "all methods": {"on_each_member's_sign": {"agree": 2, "disagree": 0}, "on_each_pair's_order": {"agree": 1, "disagree": 0}}, "HSE06 against r²SCAN": {"on_each_member's_sign": {"agree": 2, "disagree": 0}, "on_each_pair's_order": {"agree": 1, "disagree": 0}, "mean_difference": 0.045, "mean_absolute_difference_as_percent_of_the_mean_size": 5.1, "mean_absolute_difference_in_changes_between_members_as_percent_of_their_mean_size": 7.1}, "PBEsol against r²SCAN": {"on_each_member's_sign": {"agree": 2, "disagree": 0}, "on_each_pair's_order": {"agree": 1, "disagree": 0}, "mean_difference": -0.04, "mean_absolute_difference_as_percent_of_the_mean_size": 4.5, "mean_absolute_difference_in_changes_between_members_as_percent_of_their_mean_size": 9.5}}}]}